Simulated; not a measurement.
{"formula": "TaWMo2", "space_group": "Immm", "property": "Bader charges", "method": {"name": "r²SCAN, with Bader's analysis of the density", "program": "our DFT code", "known_error": "In our tests on over 100 crystals, our DFT code's and VASP's mean charges of an element differed by 0.01 e in the median, and by about 0.3 e at most, in perchlorates, where our DFT code's match a calculation with all the electrons."}, "notes": ["A Bader charge is not an oxidation state: in a salt it's usually smaller, and in an alloy it also counts how the atoms share the space.", "Our own script averages the atoms' charges, and gives any maximum of the density on a bond between two like atoms of a non-metal or metalloid to those atoms.", "Electrons between the atoms, as in an electride, count as an atom's unless the density has a maximum there.", "The values leave out spin–orbit coupling."], "caution": "The crystal's structure or ground state is in some doubt; see the notes after the results.", "structure": {"cell": {"a": 3.189, "b": 4.522, "c": 8.992}, "sites": [["Ta", "2a", 0, 0, 0], ["W", "2c", 0.5, 0.5, 0], ["Mo", "4j", 0.5, 0, 0.2532]], "relaxed_in": "r²SCAN", "starting_structure": "a calculated one from the Alexandria database"}, "values": {"mean_charges_e": {"Ta": 0.66, "W": -0.45, "Mo": -0.11}, "mean_basin_volumes_Å3": {"Ta": 14.7, "W": 17.9, "Mo": 16.1}}, "ground_state": {"method": "r²SCAN", "program": "our DFT code", "energy_above_hull_meV_per_atom": 39, "magnetic_order": "none"}, "notes_on_the_results": {"notes": ["The remaining notes are on the crystal's structure and ground state.", "Another structure of this formula, one from OQMD in space group Fm-3m, lies 37 meV per atom below the crystal."]}, "run_times": {"this_property": ["Our DFT code, r²SCAN single point with Bader charges (4 atoms, 3,456 k-points): 70 s on 4 vCPUs (Intel Xeon)."]}}